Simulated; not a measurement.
{"formula": "In(SeO3)F", "space_group": "P2_1/m", "property": "orbital make-up of the electronic states", "method": {"name": "r²SCAN, with Löwdin's projections of the states", "program": "our DFT code", "known_error": "In our tests on 61 crystals, our DFT code and VASP agreed within 0.05 eV on a centre and 1 point on a share nine times in ten, but another choice of orbitals often changes a share by 10 to 60% of itself, and typically moves a centre by 0.1 eV, or by 0.3 for an early metal's d and 0.7 for a metal's p."}, "notes": ["Our DFT code projects the states on free atoms' orbitals, made orthogonal by Löwdin's method, and our own script averages over energy, so counts and shares are approximate.", "A shell's centre is the mean energy of the middle 80% of its filled states, over all its element's atoms, and its marks are the means around their 10% and 90% points. Its count includes its share of the bonds, so a formally empty shell has one too.", "What a shell has below the lowest energy that is counted, as in the 2s bands of N, O and F, is left out, so its count can be short.", "Energies are from the valence-band top, and states are counted down to −12 eV, or −17 for In 5s. A shell may have gaps between its marks, so its centre is a mean and needn't be a level. Weight in a distant band can pull a mark far out, and the centre too.", "The shares of the highest filled and the lowest empty state are means over any states that are degenerate with them. Those within 0.3 eV can differ, since a flatter band nearby can outweigh that state.", "The rest of the states lies in shells that aren't named, such as most elements' outer s, or in no orbital, as between the atoms.", "These states are calculated without spin–orbit coupling, which would split In 5p and Se 4p.", "The remaining notes are on the crystal's structure and ground state.", "The gap in r²SCAN is typically 20 to 30% too narrow, by our tests."], "structure": {"cell": {"a": 4.235, "b": 6.757, "c": 6.336, "beta": 95.54}, "sites": [["In", "2e", 0.0451, 0.25, 0.1266], ["Se", "2e", 0.8296, 0.25, 0.637], ["O", "2e", 0.1155, 0.25, 0.4714], ["O", "4f", 0.0421, 0.5722, 0.1787], ["F", "2e", 0.5433, 0.25, 0.1364]], "relaxed_in": "r²SCAN", "starting_structure": "a calculated one, made by putting other elements into a structure from the Materials Project or the Crystallography Open Database and relaxing it with the learned potential PET-OMat"}, "values": {"filled_shells": {"In 5s": {"electrons_per_atom": 0.5, "centre_eV": -5.81, "lower_mark_eV": -8.5, "upper_mark_eV": -2.7}, "In 5p": {"electrons_per_atom": 0.7, "centre_eV": -4.18, "lower_mark_eV": -7.2, "upper_mark_eV": -1.5}, "Se 4p": {"electrons_per_atom": 2.1, "centre_eV": -4.77, "lower_mark_eV": -6.5, "upper_mark_eV": -1.3}, "O 2p": {"electrons_per_atom": 4.8, "centre_eV": -2.7, "lower_mark_eV": -6.2, "upper_mark_eV": -0.8}, "F 2p": {"electrons_per_atom": 5.6, "centre_eV": -3.34, "lower_mark_eV": -5.2, "upper_mark_eV": -2.4}}, "shares_within_0.3_eV_of_the_valence_band_top_percent": {"O 2p": 72, "Se 4p": 12, "In 5p": 2, "F 2p": 1, "the rest": 13}, "shares_within_0.3_eV_of_the_conduction_band_bottom_percent": {"In 5s": 55, "Se 4p": 15, "O 2p": 7, "In 5p": 2, "F 2p": 1, "the rest": 20}, "shares_of_the_highest_filled_state_percent": {"O 2p": 73, "Se 4p": 12, "In 5p": 1, "F 2p": 1, "the rest": 12}, "shares_of_the_lowest_empty_state_percent": {"In 5s": 58, "Se 4p": 16, "O 2p": 5, "the rest": 21}}, "ground_state": {"method": "r²SCAN", "program": "our DFT code", "energy_above_hull_meV_per_atom": 10, "magnetic_order": "none"}, "notes_on_the_results": {"notes": ["The remaining notes are on the crystal's structure and ground state.", "The crystal lies 10 meV per atom above another structure of this formula, one from OQMD in space group P-1."]}, "run_times": {"this_property": ["Our DFT code, r²SCAN single point with density of states (12 atoms, 96 k-points, 936-point k-mesh for the density of states): 16 s on 16 vCPUs (AMD EPYC)."]}}